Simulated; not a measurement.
{"formula": "K2B6H6", "space_group": "Fm-3m", "property": "phonon spectrum", "method": {"name": "harmonic phonons by finite displacements in r²SCAN", "program": "The DFT code for the forces and phonopy 4.13 for the interpolation, with our own scripts for the force constants and sums", "known_error": "In our tests of r²SCAN on insulators without moments, the highest optical frequency at Γ, without any longitudinal shift, was typically 1.3% from the measured one (91 crystals) and the entropy at 298 K 1.2% (62), with nine in ten within about 6 and 4%, but one soft polar mode was 30% too low."}, "notes": ["The force constants are from frozen waves at 8 distinct wavevectors, on a superlattice that is at least 24 Å across.", "The LO–TO splitting is from Born charges and ε∞ found by perturbation theory with r²SCAN.", "The sums over the modes are given whether or not the crystal survives to each temperature, and leave out anharmonicity and thermal expansion.", "An instability between the calculated wavevectors could be missed, as could a weak one to a uniform strain.", "The Debye temperature is that of a Debye spectrum with the same mean frequency, and can lie far from the usual one, which rests on the sound waves.", "The dispersion's lines are in the reciprocal axes of the conventional cell, and run from Γ up to the wave that doubles the primitive cell. At ζ = 0 the longitudinal modes have their shift for that direction.", "The remaining notes are on the crystal's structure and ground state.", "The gap in r²SCAN is typically 20 to 30% too narrow, by our tests."], "structure": {"cell": {"a": 8.782}, "sites": [["K", "8c", 0.25, 0.25, 0.25], ["B", "24e", 0.1387, 0, 0], ["H", "24e", 0.2755, 0, 0]], "relaxed_in": "r²SCAN", "starting_structure": "a measured one from the Crystallography Open Database"}, "values": {"has_imaginary_modes": false, "highest_frequency_cm-1": 2582, "optical_frequencies_at_gamma_cm-1": [92, 92, 92, 109, 109, 109, 136, 136, 136, 497, 497, 497, 707, 707, 707, 747, 747, 747, 802, 802, 802, 837, 837, 881, 881, 881, 887, 887, 887, 1003, 1082, 1082, 1082, 2534, 2534, 2548, 2548, 2548, 2582], "frequencies_at_zone_boundary_cm-1": {"L": [55, 55, 100, 100, 110, 123, 125, 126, 126, 137, 137, 144, 495, 500, 500, 699, 700, 700, 742, 742, 750, 802, 802, 802, 839, 839, 878, 884, 884, 890, 890, 890, 1001, 1081, 1081, 1085, 2539, 2539, 2543, 2543, 2563, 2578], "X": [84, 84, 90, 90, 93, 93, 138, 139, 139, 144, 148, 148, 499, 499, 500, 692, 692, 707, 742, 744, 744, 801, 801, 802, 837, 846, 882, 882, 882, 886, 893, 893, 1001, 1082, 1082, 1084, 2533, 2549, 2549, 2551, 2551, 2576]}, "dispersion_cm-1": {"(ζ, 0, 0)": {"ζ = 0": [0, 0, 0, 92, 92, 92, 109, 109, 109, 136, 136, 184, 497, 497, 497, 707, 707, 707, 747, 747, 747, 802, 802, 802, 837, 837, 881, 881, 881, 887, 887, 887, 1003, 1082, 1082, 1082, 2534, 2534, 2548, 2548, 2558, 2582], "ζ = 1/2": [49, 49, 80, 92, 101, 106, 106, 123, 123, 138, 138, 175, 498, 498, 499, 699, 699, 707, 744, 746, 746, 802, 802, 802, 837, 841, 881, 882, 882, 887, 890, 890, 1002, 1082, 1082, 1083, 2533, 2540, 2548, 2548, 2557, 2580], "ζ = 1": [84, 84, 90, 90, 93, 93, 138, 139, 139, 144, 148, 148, 499, 499, 500, 692, 692, 707, 742, 744, 744, 801, 801, 802, 837, 846, 882, 882, 882, 886, 893, 893, 1001, 1082, 1082, 1084, 2533, 2549, 2549, 2551, 2551, 2576]}, "(ζ, ζ, 0)": {"ζ = 0": [0, 0, 0, 92, 92, 92, 109, 109, 109, 136, 136, 184, 497, 497, 497, 707, 707, 707, 747, 747, 747, 802, 802, 802, 837, 837, 881, 881, 881, 887, 887, 887, 1003, 1082, 1082, 1082, 2534, 2534, 2548, 2548, 2558, 2582], "ζ = 1/2": [57, 71, 98, 100, 101, 115, 123, 124, 125, 137, 138, 157, 497, 499, 501, 699, 699, 700, 742, 744, 747, 802, 802, 802, 839, 840, 880, 881, 884, 890, 890, 890, 1001, 1082, 1083, 1084, 2537, 2539, 2543, 2549, 2560, 2578], "ζ = 1": [84, 84, 90, 90, 93, 93, 138, 139, 139, 144, 148, 148, 499, 499, 500, 692, 692, 707, 742, 744, 744, 801, 801, 802, 837, 846, 882, 882, 882, 886, 893, 893, 1001, 1082, 1082, 1084, 2533, 2549, 2549, 2551, 2551, 2576]}, "(ζ, ζ, ζ)": {"ζ = 0": [0, 0, 0, 92, 92, 92, 109, 109, 109, 136, 136, 184, 497, 497, 497, 707, 707, 707, 747, 747, 747, 802, 802, 802, 837, 837, 881, 881, 881, 887, 887, 887, 1003, 1082, 1082, 1082, 2534, 2534, 2548, 2548, 2558, 2582], "ζ = 1/4": [37, 37, 74, 103, 103, 108, 109, 112, 112, 137, 137, 172, 496, 499, 499, 703, 703, 703, 744, 744, 749, 802, 802, 802, 838, 838, 879, 883, 883, 889, 889, 889, 1002, 1082, 1082, 1084, 2536, 2536, 2546, 2546, 2560, 2580], "ζ = 1/2": [55, 55, 100, 100, 110, 123, 125, 126, 126, 137, 137, 144, 495, 500, 500, 699, 700, 700, 742, 742, 750, 802, 802, 802, 839, 839, 878, 884, 884, 890, 890, 890, 1001, 1081, 1081, 1085, 2539, 2539, 2543, 2543, 2563, 2578]}}, "density_of_states": {"bin_width_cm-1": 200, "percent_of_modes": [29, 0, 7, 14, 26, 10, 0, 0, 0, 0, 0, 0, 14]}, "mean_frequency_cm-1": 860, "mean_frequency_by_element_cm-1": {"K": 105, "B": 672, "H": 1300}, "debye_temperature_of_the_mean_frequency_K": 1650, "widest_gap_cm-1": 1448, "branch_groups": [{"branches": 12, "range_cm-1": [0, 184], "kinetic_energy_percent": {"K": 50, "B": 41}}, {"branches": 3, "range_cm-1": [495, 501], "kinetic_energy_percent": {"B": 88, "H": 12}}, {"branches": 3, "range_cm-1": [692, 707], "kinetic_energy_percent": {"H": 99}}, {"branches": 3, "range_cm-1": [741, 750], "kinetic_energy_percent": {"H": 69, "B": 31}}, {"branches": 3, "range_cm-1": [801, 802], "kinetic_energy_percent": {"B": 99}}, {"branches": 2, "range_cm-1": [837, 846], "kinetic_energy_percent": {"B": 91}}, {"branches": 6, "range_cm-1": [878, 893], "kinetic_energy_percent": {"H": 81, "B": 19}}, {"branches": 1, "range_cm-1": [1001, 1003], "kinetic_energy_percent": {"B": 89, "H": 11}}, {"branches": 3, "range_cm-1": [1081, 1085], "kinetic_energy_percent": {"B": 68, "H": 32}}, {"branches": 5, "range_cm-1": [2533, 2563], "kinetic_energy_percent": {"H": 91}}, {"branches": 1, "range_cm-1": [2576, 2582], "kinetic_energy_percent": {"H": 89, "B": 11}}], "zero_point_energy_meV_per_atom": 160.0, "vibrational_free_energy_meV_per_atom": {"50 K": 160, "100 K": 158, "200 K": 150, "298 K": 138, "600 K": 79, "1000 K": -43}, "vibrational_entropy_J_per_K_mol_atoms": {"50 K": 1.6, "100 K": 4.8, "200 K": 9.7, "298 K": 13.7, "600 K": 24.1, "1000 K": 34.1}, "isochoric_heat_capacity_J_per_K_mol_atoms": {"50 K": 3.3, "100 K": 5.8, "200 K": 8.6, "298 K": 11.7, "600 K": 17.8, "1000 K": 21.1}, "isochoric_specific_heat_at_298_K_J_per_g_K": 1.1, "mean_on_site_force_constant_N_per_m": {"K": 27, "B": 436, "H": 143}, "rms_displacement_along_one_axis_at_298_K_Å": {"K": 0.16, "B": 0.152, "H": 0.233}, "rms_displacement_along_one_axis_at_0_K_Å": {"K": 0.068, "B": 0.074, "H": 0.155}}, "ground_state": {"method": "r²SCAN", "program": "dft", "energy_above_hull_meV_per_atom": 33, "magnetic_order": "none"}, "notes_on_the_results": {"notes": ["The optical frequencies at Γ are without the shift of the longitudinal modes, which takes none above the highest.", "The zone's boundary is listed only where a wave doubles the cell. The softest mode there has 53% of its kinetic energy on K and 43% on B, and moves the atoms mostly across the wavevector."]}, "run_times": {"this_property": ["r²SCAN single point, 5 runs (14 atoms, 4×4×4 k-mesh): 6 to 11 s each on 4 vCPUs (AMD EPYC), summing to 48 s.", "r²SCAN single point, 43 runs: from 5 s (28 atoms, 32 k-points) to 16 s (56 atoms, 16 k-points) on 16 vCPUs (AMD EPYC), summing to 7.4 min.", "r²SCAN DFPT permittivity and Born charges with their ground state (14 atoms, 4×4×4 k-mesh, further k-points of its own for the field's response): 12 s on 4 vCPUs (AMD EPYC).", "phonopy, phonon spectrum and thermal properties from given force constants (14 atoms): 3 s on 4 vCPUs (AMD EPYC).", "phonopy, phonon density of states from given force constants (14 atoms): 5 s on 4 vCPUs (AMD EPYC).", "phonopy, phonon dispersion from given force constants (14 atoms): 2 s on 4 vCPUs (AMD EPYC).", "Together these used 2.1 vCPU-hours."]}}